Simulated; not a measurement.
{"formula": "NaAgS2O3·H2O", "space_group": "Pc", "property": "spin–orbit splittings at the band edges", "method": {"name": "r²SCAN with spin–orbit coupling", "program": "dft", "known_error": "In our tests on 11 semiconductors with no atom heavier than tellurium, r²SCAN's split-off energies were typically 5% under the measured ones (in Carrier and Wei, arXiv:cond-mat/0403409), while its gaps are usually too narrow, and its spin splittings have had only one test against measurement (Sakano et al., arXiv:1205.3005)."}, "notes": ["The bands, and so the gap, were made self-consistent with spin–orbit coupling, with no atom moved.", "Coordinates of k are in the reciprocal axes of the conventional cell.", "The remaining notes are on the crystal's structure and ground state.", "r²SCAN puts Cu's and Ag's filled d levels too high, so such a compound's gap is typically 0.8 to 1.5 eV too narrow, and can close."], "structure": {"cell": {"a": 7.712, "b": 9.174, "c": 7.729, "beta": 96.8}, "sites": [["Na", "2a", 0, 0.0117, 0], ["Na", "2a", 0.4916, 0.0572, 0.5101], ["Ag", "2a", 0.0295, 0.4344, 0.0439], ["Ag", "2a", 0.5363, 0.4487, 0.8248], ["H", "2a", 0.1489, 0.2062, 0.2972], ["H", "2a", 0.2853, 0.1993, 0.1678], ["H", "2a", 0.6766, 0.176, 0.821], ["H", "2a", 0.7792, 0.2215, 0.6736], ["S", "2a", 0.2005, 0.2, 0.7333], ["S", "2a", 0.2117, 0.4203, 0.7925], ["S", "2a", 0.7052, 0.2003, 0.1974], ["S", "2a", 0.7211, 0.4164, 0.1219], ["O", "2a", 0.0217, 0.1506, 0.7517], ["O", "2a", 0.1605, 0.1929, 0.1747], ["O", "2a", 0.236, 0.1812, 0.5515], ["O", "2a", 0.3302, 0.1265, 0.8559], ["O", "2a", 0.5286, 0.1737, 0.2442], ["O", "2a", 0.6605, 0.2109, 0.7011], ["O", "2a", 0.7344, 0.1113, 0.0438], ["O", "2a", 0.8394, 0.1762, 0.3438]], "relaxed_in": "r²SCAN", "starting_structure": "a calculated one from the Materials Project"}, "values": {"r²SCAN_gap_without_the_coupling_eV": 2.38, "r²SCAN_gap_with_the_coupling_eV": 2.35, "valence_top_at": "near k = (0.08, 0, −0.06)", "conduction_bottom_at": "Γ", "valence_spin_splitting_meV": 58, "valence_spin_splitting_coefficient_α_eV_Å": 0.41, "conduction_spin_splitting_meV": 0, "conduction_spin_splitting_coefficient_α_eV_Å": "under 0.05"}, "ground_state": {"method": "r²SCAN", "program": "dft", "energy_above_hull_meV_per_atom": 47, "magnetic_order": "none"}, "notes_on_the_results": {"notes": ["Without the coupling, neither edge is a threefold level that lies clear of the other bands, so no split-off energy is given.", "Spins at the valence edge: the band's two branches lie 58 meV apart. The edge lies 0.080 Å⁻¹ from Γ, where time reversal makes them meet, and 20 meV higher than the band there. Near Γ they part by 2αk, with a linear coefficient α of 0.41 eV Å roughly along [2 0 −1] and next to nothing across it. The spins keep mostly to one axis, along [0 1 0]. Their component along it makes up 100% of their squared length, with each direction of k weighted by its splitting squared. Rashba's pattern makes up 50% of the spins' squared length, with the same weights.", "Spins at the conduction edge: the band's two branches lie within 1 meV of each other. Near Γ they have no splitting that is linear in k, or one with a coefficient under 0.05 eV Å. The fit gives about 0.020, which is too small to be resolved here."]}, "run_times": {"this_property": ["r²SCAN+SOC single point with band energies (40 atoms, 3×3×3 k-mesh, with a search for the band edges over many further k-points): 2.7 min on 16 vCPUs (AMD EPYC)."]}}